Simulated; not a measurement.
{"formula": "La3Co3Ga", "space_group": "Cmcm", "property": "altermagnetism and spin splitting", "method": {"name": "r²SCAN", "program": "dft", "known_error": "Its classing of a given order agreed with a second analysis for all 137 antiferromagnets in our tests, so it is as sure as the calculated order and structure."}, "notes": ["These values belong to the calculated collinear order, which may well not be the real one, and another order would have others.", "The remaining notes are on the crystal's structure and ground state.", "r²SCAN puts the magnetic metals Cr, Fe and Co too low in energy beside many of their compounds, so one that has been made can seem unstable, most of all where that element is among its competing phases.", "r²SCAN can give a metal moments that are too large, or that the real one lacks, and can choose the wrong order."], "caution": "The crystal's structure or ground state is in some doubt; see the notes after the results.", "structure": {"cell": {"a": 4.348, "b": 10.949, "c": 12.861}, "sites": [["La", "4c", 0, -0.027, 0.25], ["La", "8f", 0, 0.2618, 0.1067], ["Co", "4c", 0, 0.6431, 0.25], ["Co", "8f", 0, 0.439, 0.5833], ["Ga", "4a", 0, 0, 0]], "relaxed_in": "r²SCAN", "starting_structure": "a calculated one from the Alexandria database"}, "values": {"is_altermagnet": false, "largest_spin_moment_within_a_sphere_μB": 1.55, "best_other_order_less_best_altermagnet_meV_per_magnetic_atom": -119}, "ground_state": {"method": "r²SCAN", "program": "dft", "energy_above_hull_meV_per_atom": 87, "magnetic_order": "antiferromagnetic"}, "notes_on_the_results": {"notes": ["In the calculated order, spins are parallel out to 5.03 Å, and opposed in all of the Co2–Co2 pairs at 5.14 Å and in all of the Co1–Co2 pairs at 5.50 Å. An element's sites are numbered as they come in the structure. The real crystal's pattern can be another.", "It isn't an altermagnet, since a translation takes one spin's atoms to the other's, which makes the two spins' bands the same at every k-point. Of the orders that were searched, the best altermagnet lies 119 meV per Co higher. That compares the best order of each sort on the structure and k-points of the search's rougher runs, and so leaves out what each gains by relaxing.", "The remaining notes are on the crystal's structure and ground state.", "The crystal's relaxation moved far from the starting structure."]}}